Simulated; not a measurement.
{"material": "amorphous Ti₀.₇Ca₀.₃O₁.₇ on 4H-SiC", "family": "amorphous insulators on GaN and silicon carbide", "design": {"channel": "4H-SiC", "host": "Ti", "guest": "Ca", "share": 0.3, "nitrogen": 0}, "what": "one periodic stack of amorphous Ti₀.₇Ca₀.₃O₁.₇ and 4H-SiC(0001), with two interfaces", "formula": "Ca11Ti26C120H24O75Si120", "method": "Quenched from the melt with the learned potential PET-MAD, and partly relaxed in r²SCAN with the channel's inner planes held. The barriers use this stack's line-up, HSE06 edges for the channel, and dielectric-dependent PBE0 edges for the vibrating glass. The channel is two mirrored halves, whose backs are capped with hydrogen and face each other across a gap.", "check_against_measurements": {"summary": "Barriers for holes were compared with 18 photoemission values from three groups, mostly of simple oxides on GaN. A change of insulator within one group's values was 0.63 eV off, against 1.03 eV for predicting no change, but among the metal oxides alone it was hardly better than predicting no change. Barriers for electrons failed the same check (1.6 eV off, no better than no change), and oxynitrides, the interface's own dipole and the other properties are unchecked.", "properties": {"barrier for holes": {"bar": "missed, with an error in a change of 0.63 eV, where 0.5 was allowed and predicting no change gives 1.03", "least_change_taken_as_resolved": "0.65 eV"}}, "failed": {"barrier for electrons": "an error in a change of 1.63 eV, against a bar of 0.50 and 1.60 for predicting no change"}}, "known_limit": "Against 12 measured cases on GaN and SiC, ten of this method's conduction edges were within about 0.8 eV, as often high as low. MgO's was about 3 eV too low, and that of an oxide of Al and Ti 1.5 eV too high. So a change in the barrier for electrons between insulators was no better than predicting none.", "caveats": ["By our own rule, a cell is partly crystallised if its cations' strongest Bragg peak is over half a perfect crystal's. Glassy ones have 0.15 to 0.4 of it, and some lie between.", "The hybrid's gaps of these glasses can miss those of real films by about 2 eV either way. Silica's is 9.9 eV against a measured 8.9 (Afanas'ev and Stesmans, 2000), and MgO's barriers on GaN are 2.3 eV for holes and 0.1 for electrons, against a measured 1.2 and 2.8 (Supardan and colleagues, 2019)."], "quench_ps": 13.8, "partly_crystallised": false, "strongest_bragg_peak_of_the_cations": 0.189, "barriers_ev": {"electrons": -0.415, "holes": 2.384}, "r2scan_gap_at_one_k_point_ev": 1.382, "largest_force_left_ev_angstrom": 0.187, "structure_from_learned_potential": {"lattice_angstrom": [[9.228, 5.328, 0.0], [-9.228, 5.328, 0.0], [0.0, 0.0, 46.416]], "sites_fractional": [["Si", 0.9994, 0.5023, 0.5924], ["Si", 0.1698, 0.836, 0.5903], ["Si", 0.0027, 0.9989, 0.5896], ["Si", 0.1685, 0.3374, 0.5901], ["Si", 0.3353, 0.6716, 0.5903], ["Si", 0.3376, 0.1714, 0.5898], ["Si", 0.4992, 0.5025, 0.5909], ["Si", 0.6667, 0.8347, 0.5884], ["Si", 0.5003, 0.0054, 0.5907], ["Si", 0.669, 0.337, 0.5899], ["Si", 0.8306, 0.6684, 0.5916], ["Si", 0.8375, 0.1665, 0.5923], ["C", 0.1672, 0.6678, 0.5773], ["C", 0.3344, 0.0033, 0.5765], ["C", 0.1688, 0.1693, 0.5772], ["C", 0.3339, 0.5042, 0.5768], ["C", 0.5006, 0.8383, 0.5768], ["C", 0.5025, 0.3375, 0.5764], ["C", 0.6649, 0.6674, 0.5765], ["C", 0.836, 0.0018, 0.5766], ["C", 0.6705, 0.1683, 0.578], ["C", 0.8346, 0.5027, 0.5773], ["C", 0.002, 0.8329, 0.5769], ["C", 0.9997, 0.3347, 0.5779], ["Si", 0.1663, 0.6664, 0.5365], ["Si", 0.3334, 0.0005, 0.536], ["Si", 0.167, 0.167, 0.5363], ["Si", 0.3334, 0.501, 0.5362], ["Si", 0.4997, 0.8342, 0.5361], ["Si", 0.5006, 0.3344, 0.5361], ["Si", 0.6663, 0.6663, 0.5362], ["Si", 0.8339, 0.0007, 0.5361], ["Si", 0.6677, 0.1668, 0.5367], ["Si", 0.8337, 0.5006, 0.5367], ["Si", 0.0003, 0.8329, 0.5363], ["Si", 0.9994, 0.3335, 0.5368], ["C", 0.1667, 0.5, 0.5227], ["C", 0.3333, 0.8333, 0.5227], ["C", 0.1667, 1.0, 0.5227], ["C", 0.3333, 0.3333, 0.5227], ["C", 0.5, 0.6667, 0.5227], ["C", 0.5, 0.1667, 0.5227], ["C", 0.6667, 0.5, 0.5227], ["C", 0.8333, 0.8333, 0.5227], ["C", 0.6667, 1.0, 0.5227], ["C", 0.8333, 0.3333, 0.5227], ["C", 0.0, 0.6667, 0.5227], ["C", 0.0, 0.1667, 0.5227], ["Si", 0.1667, 0.5, 0.4819], ["Si", 0.3333, 0.8333, 0.4819], ["Si", 0.1667, 1.0, 0.4819], ["Si", 0.3333, 0.3333, 0.4819], ["Si", 0.5, 0.6667, 0.4819], ["Si", 0.5, 0.1667, 0.4819], ["Si", 0.6667, 0.5, 0.4819], ["Si", 0.8333, 0.8333, 0.4819], ["Si", 0.6667, 1.0, 0.4819], ["Si", 0.8333, 0.3333, 0.4819], ["Si", 0.0, 0.6667, 0.4819], ["Si", 0.0, 0.1667, 0.4819], ["C", 0.1667, 0.6667, 0.4683], ["C", 0.3333, 0.0, 0.4683], ["C", 0.1667, 0.1667, 0.4683], ["C", 0.3333, 0.5, 0.4683], ["C", 0.5, 0.8333, 0.4683], ["C", 0.5, 0.3333, 0.4683], ["C", 0.6667, 0.6667, 0.4683], ["C", 0.8333, 0.0, 0.4683], ["C", 0.6667, 0.1667, 0.4683], ["C", 0.8333, 0.5, 0.4683], ["C", 0.0, 0.8333, 0.4683], ["C", 0.0, 0.3333, 0.4683], ["Si", 0.1667, 0.6667, 0.4277], ["Si", 0.3333, 0.0, 0.4277], ["Si", 0.1667, 0.1667, 0.4277], ["Si", 0.3333, 0.5, 0.4277], ["Si", 0.5, 0.8333, 0.4277], ["Si", 0.5, 0.3333, 0.4277], ["Si", 0.6667, 0.6667, 0.4277], ["Si", 0.8333, 0.0, 0.4277], ["Si", 0.6667, 0.1667, 0.4277], ["Si", 0.8333, 0.5, 0.4277], ["Si", 0.0, 0.8333, 0.4277], ["Si", 0.0, 0.3333, 0.4277], ["C", 1.0, 0.5, 0.4142], ["C", 0.1667, 0.8333, 0.4142], ["C", 0.0, 0.0, 0.4142], ["C", 0.1667, 0.3333, 0.4142], ["C", 0.3333, 0.6667, 0.4142], ["C", 0.3333, 0.1667, 0.4142], ["C", 0.5, 0.5, 0.4142], ["C", 0.6667, 0.8333, 0.4142], ["C", 0.5, 1.0, 0.4142], ["C", 0.6667, 0.3333, 0.4142], ["C", 0.8333, 0.6667, 0.4142], ["C", 0.8333, 0.1667, 0.4142], ["Si", 1.0, 0.5, 0.3734], ["Si", 0.1667, 0.8333, 0.3734], ["Si", 0.0, 0.0, 0.3734], ["Si", 0.1667, 0.3333, 0.3734], ["Si", 0.3333, 0.6667, 0.3734], ["Si", 0.3333, 0.1667, 0.3734], ["Si", 0.5, 0.5, 0.3734], ["Si", 0.6667, 0.8333, 0.3734], ["Si", 0.5, 1.0, 0.3734], ["Si", 0.6667, 0.3333, 0.3734], ["Si", 0.8333, 0.6667, 0.3734], ["Si", 0.8333, 0.1667, 0.3734], ["C", 0.1667, 0.6667, 0.3598], ["C", 0.3333, 0.0, 0.3598], ["C", 0.1667, 0.1667, 0.3598], ["C", 0.3333, 0.5, 0.3598], ["C", 0.5, 0.8333, 0.3598], ["C", 0.5, 0.3333, 0.3598], ["C", 0.6667, 0.6667, 0.3598], ["C", 0.8333, 0.0, 0.3598], ["C", 0.6667, 0.1667, 0.3598], ["C", 0.8333, 0.5, 0.3598], ["C", 0.0, 0.8333, 0.3598], ["C", 0.0, 0.3333, 0.3598], ["H", 0.1667, 0.6667, 0.3368], ["H", 0.3333, 0.0, 0.3368], ["H", 0.1667, 0.1667, 0.3368], ["H", 0.3333, 0.5, 0.3368], ["H", 0.5, 0.8333, 0.3368], ["H", 0.5, 0.3333, 0.3368], ["H", 0.6667, 0.6667, 0.3368], ["H", 0.8333, 0.0, 0.3368], ["H", 0.6667, 0.1667, 0.3368], ["H", 0.8333, 0.5, 0.3368], ["H", 0.0, 0.8333, 0.3368], ["H", 0.0, 0.3333, 0.3368], ["Si", 0.9958, 0.4971, 0.9998], ["Si", 0.167, 0.8315, 0.9997], ["Si", 0.9996, 0.001, 0.0014], ["Si", 0.1665, 0.3334, 0.9986], ["Si", 0.3342, 0.668, 0.9995], ["Si", 0.3277, 0.1656, 0.9979], ["Si", 0.502, 0.5021, 0.9989], ["Si", 0.6683, 0.8394, 0.001], ["Si", 0.501, 0.9992, 0.9997], ["Si", 0.6643, 0.3337, 0.9992], ["Si", 0.8288, 0.6647, 0.0009], ["Si", 0.8375, 0.1705, 0.0001], ["C", 0.1646, 0.6647, 0.013], ["C", 0.3334, 0.0003, 0.0123], ["C", 0.1656, 0.1673, 0.0135], ["C", 0.3342, 0.5002, 0.0127], ["C", 0.4994, 0.8343, 0.0141], ["C", 0.4972, 0.3323, 0.0125], ["C", 0.666, 0.6694, 0.0137], ["C", 0.8352, 0.0036, 0.0143], ["C", 0.6674, 0.1679, 0.013], ["C", 0.8304, 0.4992, 0.0136], ["C", 0.999, 0.8317, 0.0134], ["C", 0.0014, 0.3349, 0.0137], ["Si", 0.1663, 0.6662, 0.0539], ["Si", 0.3335, 0.0002, 0.0536], ["Si", 0.1669, 0.1673, 0.054], ["Si", 0.3335, 0.4998, 0.0536], ["Si", 0.4997, 0.8335, 0.0544], ["Si", 0.4991, 0.3329, 0.0536], ["Si", 0.6662, 0.6669, 0.0543], ["Si", 0.8338, 0.0011, 0.0546], ["Si", 0.6668, 0.167, 0.0539], ["Si", 0.8327, 0.4996, 0.0543], ["Si", 0.9999, 0.8329, 0.0543], ["Si", 0.0005, 0.3336, 0.0541], ["C", 0.1667, 0.5, 0.0677], ["C", 0.3333, 0.8333, 0.0677], ["C", 0.1667, 1.0, 0.0677], ["C", 0.3333, 0.3333, 0.0677], ["C", 0.5, 0.6667, 0.0677], ["C", 0.5, 0.1667, 0.0677], ["C", 0.6667, 0.5, 0.0677], ["C", 0.8333, 0.8333, 0.0677], ["C", 0.6667, 1.0, 0.0677], ["C", 0.8333, 0.3333, 0.0677], ["C", 0.0, 0.6667, 0.0677], ["C", 0.0, 0.1667, 0.0677], ["Si", 0.1667, 0.5, 0.1085], ["Si", 0.3333, 0.8333, 0.1085], ["Si", 0.1667, 1.0, 0.1085], ["Si", 0.3333, 0.3333, 0.1085], ["Si", 0.5, 0.6667, 0.1085], ["Si", 0.5, 0.1667, 0.1085], ["Si", 0.6667, 0.5, 0.1085], ["Si", 0.8333, 0.8333, 0.1085], ["Si", 0.6667, 1.0, 0.1085], ["Si", 0.8333, 0.3333, 0.1085], ["Si", 0.0, 0.6667, 0.1085], ["Si", 0.0, 0.1667, 0.1085], ["C", 0.1667, 0.6667, 0.1221], ["C", 0.3333, 0.0, 0.1221], ["C", 0.1667, 0.1667, 0.1221], ["C", 0.3333, 0.5, 0.1221], ["C", 0.5, 0.8333, 0.1221], ["C", 0.5, 0.3333, 0.1221], ["C", 0.6667, 0.6667, 0.1221], ["C", 0.8333, 0.0, 0.1221], ["C", 0.6667, 0.1667, 0.1221], ["C", 0.8333, 0.5, 0.1221], ["C", 0.0, 0.8333, 0.1221], ["C", 0.0, 0.3333, 0.1221], ["Si", 0.1667, 0.6667, 0.1627], ["Si", 0.3333, 0.0, 0.1627], ["Si", 0.1667, 0.1667, 0.1627], ["Si", 0.3333, 0.5, 0.1627], ["Si", 0.5, 0.8333, 0.1627], ["Si", 0.5, 0.3333, 0.1627], ["Si", 0.6667, 0.6667, 0.1627], ["Si", 0.8333, 0.0, 0.1627], ["Si", 0.6667, 0.1667, 0.1627], ["Si", 0.8333, 0.5, 0.1627], ["Si", 0.0, 0.8333, 0.1627], ["Si", 0.0, 0.3333, 0.1627], ["C", 1.0, 0.5, 0.1762], ["C", 0.1667, 0.8333, 0.1762], ["C", 0.0, 0.0, 0.1762], ["C", 0.1667, 0.3333, 0.1762], ["C", 0.3333, 0.6667, 0.1762], ["C", 0.3333, 0.1667, 0.1762], ["C", 0.5, 0.5, 0.1762], ["C", 0.6667, 0.8333, 0.1762], ["C", 0.5, 1.0, 0.1762], ["C", 0.6667, 0.3333, 0.1762], ["C", 0.8333, 0.6667, 0.1762], ["C", 0.8333, 0.1667, 0.1762], ["Si", 1.0, 0.5, 0.217], ["Si", 0.1667, 0.8333, 0.217], ["Si", 0.0, 0.0, 0.217], ["Si", 0.1667, 0.3333, 0.217], ["Si", 0.3333, 0.6667, 0.217], ["Si", 0.3333, 0.1667, 0.217], ["Si", 0.5, 0.5, 0.217], ["Si", 0.6667, 0.8333, 0.217], ["Si", 0.5, 1.0, 0.217], ["Si", 0.6667, 0.3333, 0.217], ["Si", 0.8333, 0.6667, 0.217], ["Si", 0.8333, 0.1667, 0.217], ["C", 0.1667, 0.6667, 0.2306], ["C", 0.3333, 0.0, 0.2306], ["C", 0.1667, 0.1667, 0.2306], ["C", 0.3333, 0.5, 0.2306], ["C", 0.5, 0.8333, 0.2306], ["C", 0.5, 0.3333, 0.2306], ["C", 0.6667, 0.6667, 0.2306], ["C", 0.8333, 0.0, 0.2306], ["C", 0.6667, 0.1667, 0.2306], ["C", 0.8333, 0.5, 0.2306], ["C", 0.0, 0.8333, 0.2306], ["C", 0.0, 0.3333, 0.2306], ["H", 0.1667, 0.6667, 0.2536], ["H", 0.3333, 0.0, 0.2536], ["H", 0.1667, 0.1667, 0.2536], ["H", 0.3333, 0.5, 0.2536], ["H", 0.5, 0.8333, 0.2536], ["H", 0.5, 0.3333, 0.2536], ["H", 0.6667, 0.6667, 0.2536], ["H", 0.8333, 0.0, 0.2536], ["H", 0.6667, 0.1667, 0.2536], ["H", 0.8333, 0.5, 0.2536], ["H", 0.0, 0.8333, 0.2536], ["H", 0.0, 0.3333, 0.2536], ["O", 0.9799, 0.4805, 0.9647], ["O", 0.5111, 0.3545, 0.9134], ["Ti", 0.9564, 0.5277, 0.805], ["Ca", 0.9845, 0.6842, 0.6549], ["O", 0.1718, 0.5185, 0.7305], ["O", 0.3751, 0.8502, 0.7244], ["Ti", 0.9904, 0.3651, 0.7423], ["Ti", 0.2102, 0.0679, 0.6942], ["Ti", 0.1634, 0.8654, 0.7625], ["Ca", 0.0186, 0.3543, 0.6579], ["Ca", 0.5103, 0.6939, 0.9352], ["O", 0.0222, 0.1334, 0.8241], ["Ti", 0.5554, 0.6377, 0.7562], ["O", 0.4995, 0.8807, 0.674], ["O", 0.6229, 0.0746, 0.7894], ["O", 0.6738, 0.8638, 0.9664], ["O", 0.667, 0.3413, 0.9638], ["O", 0.0078, 0.881, 0.9142], ["O", 0.1556, 0.8282, 0.964], ["O", 0.6895, 0.1821, 0.9216], ["O", 0.0394, 0.9428, 0.7728], ["Ti", 0.8358, 0.3593, 0.9352], ["O", 0.3502, 0.4683, 0.6778], ["O", 0.5794, 0.626, 0.7126], ["Ca", 0.5447, 0.6888, 0.6622], ["Ca", 0.836, 0.7426, 0.7119], ["Ca", 0.7995, 0.8581, 0.8891], ["O", 0.1607, 0.3286, 0.9638], ["O", 0.7904, 0.8842, 0.6761], ["O", 0.0548, 0.9009, 0.6929], ["O", 0.2818, 0.2471, 0.7177], ["O", 0.3552, 0.187, 0.6251], ["O", 0.5273, 0.5183, 0.964], ["Ti", 0.4957, 0.9367, 0.7616], ["Ti", 0.4163, 0.4171, 0.8886], ["Ti", 0.3209, 0.3376, 0.6497], ["O", 0.4801, 0.4973, 0.6257], ["O", 0.8341, 0.5378, 0.6919], ["O", 0.2159, 0.23, 0.7831], ["Ti", 0.7519, 0.3656, 0.7076], ["O", 0.5889, 0.0952, 0.7354], ["Ca", 0.4702, 0.1506, 0.9343], ["O", 0.8114, 0.4976, 0.9193], ["O", 0.6685, 0.8414, 0.6239], ["O", 0.1381, 0.3837, 0.8549], ["O", 0.8328, 0.2427, 0.8532], ["O", 0.3175, 0.8682, 0.7799], ["O", 0.8228, 0.6722, 0.6257], ["Ti", 0.0979, 0.1967, 0.8611], ["O", 0.6393, 0.1974, 0.6805], ["O", 0.6469, 0.8187, 0.8492], ["O", 0.7761, 0.6761, 0.8228], ["Ti", 0.5969, 0.6545, 0.8309], ["O", 0.3571, 0.0239, 0.6776], ["O", 0.9661, 0.1968, 0.7585], ["O", 0.5538, 0.8082, 0.756], ["O", 0.1774, 0.3441, 0.6253], ["O", 0.1969, 0.698, 0.6758], ["Ti", 0.8355, 0.9709, 0.6432], ["O", 0.8258, 0.6668, 0.9647], ["Ti", 0.3391, 0.2324, 0.7564], ["O", 0.9222, 0.3294, 0.7046], ["O", 0.8401, 0.1728, 0.9644], ["O", 0.3511, 0.6996, 0.6261], ["Ti", 0.335, 0.8325, 0.6486], ["Ti", 0.974, 0.3957, 0.8667], ["Ca", 0.1704, 0.5078, 0.937], ["O", 0.8187, 0.3769, 0.7479], ["O", 0.4193, 0.4454, 0.7499], ["O", 0.8234, 0.9293, 0.7942], ["Ti", 0.0071, 0.0931, 0.7848], ["Ti", 0.658, 0.5099, 0.9346], ["O", 0.8483, 0.1523, 0.6284], ["O", 0.513, 0.001, 0.9639], ["O", 0.7659, 0.3828, 0.8025], ["O", 0.4912, 0.6125, 0.7968], ["Ti", 0.5035, 0.0146, 0.6989], ["O", 0.0804, 0.7294, 0.7339], ["O", 0.0047, 0.7109, 0.79], ["O", 0.6553, 0.636, 0.9102], ["O", 0.2651, 0.0367, 0.7409], ["O", 0.7464, 0.681, 0.7596], ["O", 0.2623, 0.2293, 0.8816], ["O", 0.1722, 0.1721, 0.6679], ["O", 0.476, 0.3246, 0.671], ["Ti", 0.4595, 0.4228, 0.7079], ["O", 0.3121, 0.1586, 0.9631], ["O", 0.5832, 0.3591, 0.7214], ["O", 0.3381, 0.5, 0.9084], ["O", 0.1871, 0.8367, 0.6259], ["Ca", 0.74, 0.0385, 0.8279], ["O", 0.9782, 0.3903, 0.9076], ["Ti", 0.6624, 0.2548, 0.7749], ["Ti", 0.5176, 0.204, 0.6498], ["Ca", 0.2453, 0.4408, 0.8059], ["O", 0.9938, 0.9866, 0.6249], ["O", 0.4914, 0.2462, 0.7771], ["Ti", 0.6787, 0.0246, 0.9426], ["O", 0.6565, 0.3222, 0.6253], ["O", 0.997, 0.9897, 0.9657], ["O", 0.3368, 0.674, 0.9649], ["O", 0.9988, 0.5032, 0.6272], ["O", 0.0586, 0.462, 0.7854], ["O", 0.4775, 0.497, 0.8525], ["O", 0.0037, 0.5474, 0.8427], ["Ca", 0.133, 0.161, 0.9311], ["Ti", 0.2057, 0.6879, 0.7153], ["O", 0.6489, 0.9127, 0.9129], ["Ti", 0.995, 0.8281, 0.9492], ["Ti", 0.8633, 0.777, 0.7902], ["O", 0.4837, 0.0127, 0.6263], ["O", 0.9706, 0.1029, 0.8874]]}, "structure_after_r2scan": {"lattice_angstrom": [[9.228, 5.328, 0.0], [-9.228, 5.328, 0.0], [0.0, 0.0, 46.416]], "sites_fractional": [["Si", 0.9991, 0.499, 0.592], ["Si", 0.1697, 0.8331, 0.59], ["Si", 0.002, 0.9966, 0.5895], ["Si", 0.1687, 0.3358, 0.5898], ["Si", 0.3354, 0.6689, 0.5899], ["Si", 0.3357, 0.1678, 0.5896], ["Si", 0.499, 0.4996, 0.5906], ["Si", 0.6669, 0.8327, 0.5887], ["Si", 0.5004, 0.0026, 0.5901], ["Si", 0.6682, 0.3343, 0.5898], ["Si", 0.8295, 0.6655, 0.5917], ["Si", 0.8374, 0.1639, 0.5921], ["C", 0.167, 0.6652, 0.5772], ["C", 0.3341, 0.0009, 0.5765], ["C", 0.1679, 0.1672, 0.5772], ["C", 0.3344, 0.5022, 0.5767], ["C", 0.5011, 0.8361, 0.5768], ["C", 0.5016, 0.3346, 0.5765], ["C", 0.6645, 0.6655, 0.5767], ["C", 0.8353, 0.9994, 0.5766], ["C", 0.6705, 0.1666, 0.578], ["C", 0.8339, 0.5004, 0.5775], ["C", 0.0015, 0.8306, 0.5771], ["C", 0.9998, 0.3324, 0.5778], ["Si", 0.1663, 0.6659, 0.5364], ["Si", 0.3332, 0.0001, 0.5359], ["Si", 0.1668, 0.1666, 0.5362], ["Si", 0.3335, 0.5007, 0.5361], ["Si", 0.5, 0.8339, 0.536], ["Si", 0.5005, 0.334, 0.5361], ["Si", 0.6661, 0.6659, 0.5362], ["Si", 0.8338, 0.0003, 0.5361], ["Si", 0.6678, 0.1665, 0.5366], ["Si", 0.8335, 0.5002, 0.5367], ["Si", 0.0002, 0.8323, 0.5364], ["Si", 0.9994, 0.3329, 0.5367], ["C", 0.1667, 0.5, 0.5227], ["C", 0.3333, 0.8333, 0.5227], ["C", 0.1667, 1.0, 0.5227], ["C", 0.3333, 0.3333, 0.5227], ["C", 0.5, 0.6667, 0.5227], ["C", 0.5, 0.1667, 0.5227], ["C", 0.6667, 0.5, 0.5227], ["C", 0.8333, 0.8333, 0.5227], ["C", 0.6667, 1.0, 0.5227], ["C", 0.8333, 0.3333, 0.5227], ["C", 0.0, 0.6667, 0.5227], ["C", 0.0, 0.1667, 0.5227], ["Si", 0.1667, 0.5, 0.4819], ["Si", 0.3333, 0.8333, 0.4819], ["Si", 0.1667, 1.0, 0.4819], ["Si", 0.3333, 0.3333, 0.4819], ["Si", 0.5, 0.6667, 0.4819], ["Si", 0.5, 0.1667, 0.4819], ["Si", 0.6667, 0.5, 0.4819], ["Si", 0.8333, 0.8333, 0.4819], ["Si", 0.6667, 1.0, 0.4819], ["Si", 0.8333, 0.3333, 0.4819], ["Si", 0.0, 0.6667, 0.4819], ["Si", 0.0, 0.1667, 0.4819], ["C", 0.1667, 0.6667, 0.4683], ["C", 0.3333, 0.0, 0.4683], ["C", 0.1667, 0.1667, 0.4683], ["C", 0.3333, 0.5, 0.4683], ["C", 0.5, 0.8333, 0.4683], ["C", 0.5, 0.3333, 0.4683], ["C", 0.6667, 0.6667, 0.4683], ["C", 0.8333, 0.0, 0.4683], ["C", 0.6667, 0.1667, 0.4683], ["C", 0.8333, 0.5, 0.4683], ["C", 0.0, 0.8333, 0.4683], ["C", 0.0, 0.3333, 0.4683], ["Si", 0.1667, 0.6667, 0.4277], ["Si", 0.3333, 0.0, 0.4277], ["Si", 0.1667, 0.1667, 0.4277], ["Si", 0.3333, 0.5, 0.4277], ["Si", 0.5, 0.8333, 0.4277], ["Si", 0.5, 0.3333, 0.4277], ["Si", 0.6667, 0.6667, 0.4277], ["Si", 0.8333, 0.0, 0.4277], ["Si", 0.6667, 0.1667, 0.4277], ["Si", 0.8333, 0.5, 0.4277], ["Si", 0.0, 0.8333, 0.4277], ["Si", 0.0, 0.3333, 0.4277], ["C", 1.0, 0.5, 0.4142], ["C", 0.1667, 0.8333, 0.4142], ["C", 0.0, 0.0, 0.4142], ["C", 0.1667, 0.3333, 0.4142], ["C", 0.3333, 0.6667, 0.4142], ["C", 0.3333, 0.1667, 0.4142], ["C", 0.5, 0.5, 0.4142], ["C", 0.6667, 0.8333, 0.4142], ["C", 0.5, 1.0, 0.4142], ["C", 0.6667, 0.3333, 0.4142], ["C", 0.8333, 0.6667, 0.4142], ["C", 0.8333, 0.1667, 0.4142], ["Si", 1.0, 0.5, 0.3734], ["Si", 0.1667, 0.8333, 0.3734], ["Si", 0.0, 0.0, 0.3734], ["Si", 0.1667, 0.3333, 0.3734], ["Si", 0.3333, 0.6667, 0.3734], ["Si", 0.3333, 0.1667, 0.3734], ["Si", 0.5, 0.5, 0.3734], ["Si", 0.6667, 0.8333, 0.3734], ["Si", 0.5, 1.0, 0.3734], ["Si", 0.6667, 0.3333, 0.3734], ["Si", 0.8333, 0.6667, 0.3734], ["Si", 0.8333, 0.1667, 0.3734], ["C", 0.1667, 0.6667, 0.3598], ["C", 0.3333, 0.0, 0.3598], ["C", 0.1667, 0.1667, 0.3598], ["C", 0.3333, 0.5, 0.3598], ["C", 0.5, 0.8333, 0.3598], ["C", 0.5, 0.3333, 0.3598], ["C", 0.6667, 0.6667, 0.3598], ["C", 0.8333, 0.0, 0.3598], ["C", 0.6667, 0.1667, 0.3598], ["C", 0.8333, 0.5, 0.3598], ["C", 0.0, 0.8333, 0.3598], ["C", 0.0, 0.3333, 0.3598], ["H", 0.1667, 0.6667, 0.3368], ["H", 0.3333, 0.0, 0.3368], ["H", 0.1667, 0.1667, 0.3368], ["H", 0.3333, 0.5, 0.3368], ["H", 0.5, 0.8333, 0.3368], ["H", 0.5, 0.3333, 0.3368], ["H", 0.6667, 0.6667, 0.3368], ["H", 0.8333, 0.0, 0.3368], ["H", 0.6667, 0.1667, 0.3368], ["H", 0.8333, 0.5, 0.3368], ["H", 0.0, 0.8333, 0.3368], ["H", 0.0, 0.3333, 0.3368], ["Si", 0.9939, 0.4958, 0.0001], ["Si", 0.1659, 0.8305, 0.9994], ["Si", 0.9988, 0.0008, 0.0008], ["Si", 0.1654, 0.3341, 0.9993], ["Si", 0.3331, 0.6671, 0.9997], ["Si", 0.3277, 0.165, 0.9985], ["Si", 0.5008, 0.5008, 0.9995], ["Si", 0.6671, 0.8375, 0.0014], ["Si", 0.5, 0.9976, 0.0002], ["Si", 0.6626, 0.3323, 0.9998], ["Si", 0.8271, 0.6633, 0.001], ["Si", 0.8356, 0.1691, 0.0005], ["C", 0.1635, 0.664, 0.0128], ["C", 0.3324, 0.999, 0.0123], ["C", 0.1647, 0.1668, 0.0134], ["C", 0.3337, 0.4999, 0.0129], ["C", 0.4985, 0.833, 0.0143], ["C", 0.4964, 0.3315, 0.0128], ["C", 0.665, 0.6682, 0.0138], ["C", 0.8346, 0.0026, 0.0141], ["C", 0.6661, 0.1669, 0.0131], ["C", 0.8292, 0.4984, 0.0136], ["C", 0.998, 0.8315, 0.013], ["C", 0.9997, 0.334, 0.0139], ["Si", 0.166, 0.666, 0.0538], ["Si", 0.3332, 0.9997, 0.0537], ["Si", 0.1665, 0.167, 0.054], ["Si", 0.3335, 0.4998, 0.0537], ["Si", 0.4994, 0.8331, 0.0544], ["Si", 0.4989, 0.3327, 0.0537], ["Si", 0.666, 0.6668, 0.0544], ["Si", 0.8339, 0.0009, 0.0545], ["Si", 0.6665, 0.1668, 0.054], ["Si", 0.8324, 0.4995, 0.0543], ["Si", 0.9997, 0.8328, 0.0541], ["Si", 0.0001, 0.3333, 0.0543], ["C", 0.1667, 0.5, 0.0677], ["C", 0.3333, 0.8333, 0.0677], ["C", 0.1667, 1.0, 0.0677], ["C", 0.3333, 0.3333, 0.0677], ["C", 0.5, 0.6667, 0.0677], ["C", 0.5, 0.1667, 0.0677], ["C", 0.6667, 0.5, 0.0677], ["C", 0.8333, 0.8333, 0.0677], ["C", 0.6667, 1.0, 0.0677], ["C", 0.8333, 0.3333, 0.0677], ["C", 0.0, 0.6667, 0.0677], ["C", 0.0, 0.1667, 0.0677], ["Si", 0.1667, 0.5, 0.1085], ["Si", 0.3333, 0.8333, 0.1085], ["Si", 0.1667, 1.0, 0.1085], ["Si", 0.3333, 0.3333, 0.1085], ["Si", 0.5, 0.6667, 0.1085], ["Si", 0.5, 0.1667, 0.1085], ["Si", 0.6667, 0.5, 0.1085], ["Si", 0.8333, 0.8333, 0.1085], ["Si", 0.6667, 1.0, 0.1085], ["Si", 0.8333, 0.3333, 0.1085], ["Si", 0.0, 0.6667, 0.1085], ["Si", 0.0, 0.1667, 0.1085], ["C", 0.1667, 0.6667, 0.1221], ["C", 0.3333, 0.0, 0.1221], ["C", 0.1667, 0.1667, 0.1221], ["C", 0.3333, 0.5, 0.1221], ["C", 0.5, 0.8333, 0.1221], ["C", 0.5, 0.3333, 0.1221], ["C", 0.6667, 0.6667, 0.1221], ["C", 0.8333, 0.0, 0.1221], ["C", 0.6667, 0.1667, 0.1221], ["C", 0.8333, 0.5, 0.1221], ["C", 0.0, 0.8333, 0.1221], ["C", 0.0, 0.3333, 0.1221], ["Si", 0.1667, 0.6667, 0.1627], ["Si", 0.3333, 0.0, 0.1627], ["Si", 0.1667, 0.1667, 0.1627], ["Si", 0.3333, 0.5, 0.1627], ["Si", 0.5, 0.8333, 0.1627], ["Si", 0.5, 0.3333, 0.1627], ["Si", 0.6667, 0.6667, 0.1627], ["Si", 0.8333, 0.0, 0.1627], ["Si", 0.6667, 0.1667, 0.1627], ["Si", 0.8333, 0.5, 0.1627], ["Si", 0.0, 0.8333, 0.1627], ["Si", 0.0, 0.3333, 0.1627], ["C", 1.0, 0.5, 0.1762], ["C", 0.1667, 0.8333, 0.1762], ["C", 0.0, 0.0, 0.1762], ["C", 0.1667, 0.3333, 0.1762], ["C", 0.3333, 0.6667, 0.1762], ["C", 0.3333, 0.1667, 0.1762], ["C", 0.5, 0.5, 0.1762], ["C", 0.6667, 0.8333, 0.1762], ["C", 0.5, 1.0, 0.1762], ["C", 0.6667, 0.3333, 0.1762], ["C", 0.8333, 0.6667, 0.1762], ["C", 0.8333, 0.1667, 0.1762], ["Si", 1.0, 0.5, 0.217], ["Si", 0.1667, 0.8333, 0.217], ["Si", 0.0, 0.0, 0.217], ["Si", 0.1667, 0.3333, 0.217], ["Si", 0.3333, 0.6667, 0.217], ["Si", 0.3333, 0.1667, 0.217], ["Si", 0.5, 0.5, 0.217], ["Si", 0.6667, 0.8333, 0.217], ["Si", 0.5, 1.0, 0.217], ["Si", 0.6667, 0.3333, 0.217], ["Si", 0.8333, 0.6667, 0.217], ["Si", 0.8333, 0.1667, 0.217], ["C", 0.1667, 0.6667, 0.2306], ["C", 0.3333, 0.0, 0.2306], ["C", 0.1667, 0.1667, 0.2306], ["C", 0.3333, 0.5, 0.2306], ["C", 0.5, 0.8333, 0.2306], ["C", 0.5, 0.3333, 0.2306], ["C", 0.6667, 0.6667, 0.2306], ["C", 0.8333, 0.0, 0.2306], ["C", 0.6667, 0.1667, 0.2306], ["C", 0.8333, 0.5, 0.2306], ["C", 0.0, 0.8333, 0.2306], ["C", 0.0, 0.3333, 0.2306], ["H", 0.1667, 0.6667, 0.2536], ["H", 0.3333, 0.0, 0.2536], ["H", 0.1667, 0.1667, 0.2536], ["H", 0.3333, 0.5, 0.2536], ["H", 0.5, 0.8333, 0.2536], ["H", 0.5, 0.3333, 0.2536], ["H", 0.6667, 0.6667, 0.2536], ["H", 0.8333, 0.0, 0.2536], ["H", 0.6667, 0.1667, 0.2536], ["H", 0.8333, 0.5, 0.2536], ["H", 0.0, 0.8333, 0.2536], ["H", 0.0, 0.3333, 0.2536], ["O", 0.9741, 0.4774, 0.965], ["O", 0.5, 0.3402, 0.9155], ["Ti", 0.9423, 0.4772, 0.8041], ["Ca", 0.9843, 0.6748, 0.6531], ["O", 0.1557, 0.5136, 0.729], ["O", 0.3549, 0.8417, 0.7221], ["Ti", 0.9921, 0.3394, 0.7418], ["Ti", 0.2131, 0.0668, 0.6864], ["Ti", 0.1472, 0.816, 0.7699], ["Ca", 0.0186, 0.3453, 0.6572], ["Ca", 0.508, 0.6871, 0.9365], ["O", 0.0425, 0.1345, 0.8251], ["Ti", 0.5489, 0.6191, 0.7545], ["O", 0.5009, 0.8672, 0.6743], ["O", 0.5732, 0.0253, 0.7883], ["O", 0.6727, 0.8591, 0.9666], ["O", 0.662, 0.3366, 0.964], ["O", 0.9817, 0.844, 0.9133], ["O", 0.1528, 0.8256, 0.9636], ["O", 0.6826, 0.173, 0.9219], ["O", 0.0434, 0.9177, 0.7803], ["Ti", 0.8277, 0.3483, 0.9366], ["O", 0.3599, 0.4595, 0.6791], ["O", 0.5926, 0.6071, 0.7114], ["Ca", 0.5546, 0.6824, 0.6625], ["Ca", 0.8512, 0.7364, 0.7125], ["Ca", 0.7911, 0.8502, 0.8885], ["O", 0.1597, 0.3347, 0.9645], ["O", 0.7948, 0.8768, 0.6764], ["O", 0.0661, 0.893, 0.6898], ["O", 0.295, 0.1822, 0.7196], ["O", 0.3486, 0.1774, 0.6252], ["O", 0.5248, 0.5134, 0.9643], ["Ti", 0.4556, 0.8932, 0.7603], ["Ti", 0.4287, 0.4304, 0.8903], ["Ti", 0.3249, 0.3377, 0.6491], ["O", 0.4802, 0.4899, 0.6259], ["O", 0.8684, 0.5268, 0.6926], ["O", 0.225, 0.2112, 0.7833], ["Ti", 0.7661, 0.3503, 0.7067], ["O", 0.5826, 0.076, 0.7351], ["Ca", 0.4614, 0.1347, 0.9346], ["O", 0.8001, 0.4837, 0.9191], ["O", 0.6714, 0.8393, 0.6243], ["O", 0.1322, 0.369, 0.8582], ["O", 0.825, 0.1991, 0.8582], ["O", 0.2847, 0.7688, 0.7795], ["O", 0.8188, 0.6665, 0.6259], ["Ti", 0.1073, 0.1872, 0.8641], ["O", 0.6392, 0.186, 0.6794], ["O", 0.6365, 0.8132, 0.8473], ["O", 0.7611, 0.659, 0.8241], ["Ti", 0.5845, 0.6469, 0.83], ["O", 0.3595, 0.0071, 0.6747], ["O", 0.9718, 0.175, 0.7593], ["O", 0.533, 0.7807, 0.7512], ["O", 0.181, 0.3445, 0.6251], ["O", 0.1935, 0.6897, 0.6748], ["Ti", 0.8379, 0.9684, 0.6437], ["O", 0.8212, 0.6623, 0.9647], ["Ti", 0.3471, 0.1973, 0.759], ["O", 0.9204, 0.2929, 0.7046], ["O", 0.8352, 0.1711, 0.9646], ["O", 0.3513, 0.6931, 0.6258], ["Ti", 0.3337, 0.824, 0.6484], ["Ti", 0.9603, 0.3637, 0.8688], ["Ca", 0.1644, 0.5113, 0.9377], ["O", 0.8239, 0.3539, 0.7476], ["O", 0.414, 0.423, 0.7464], ["O", 0.8254, 0.9191, 0.7961], ["Ti", 0.0148, 0.0768, 0.7876], ["Ti", 0.6483, 0.4943, 0.9349], ["O", 0.8489, 0.1492, 0.6282], ["O", 0.5123, 0.9965, 0.9643], ["O", 0.773, 0.2973, 0.8021], ["O", 0.4873, 0.5971, 0.7947], ["Ti", 0.5045, 0.0025, 0.698], ["O", 0.0659, 0.731, 0.7355], ["O", 0.978, 0.6644, 0.7915], ["O", 0.6257, 0.6071, 0.907], ["O", 0.3009, 0.0045, 0.7615], ["O", 0.7447, 0.6782, 0.7597], ["O", 0.2769, 0.2325, 0.8818], ["O", 0.1553, 0.1781, 0.6681], ["O", 0.4511, 0.2882, 0.6719], ["Ti", 0.468, 0.4065, 0.708], ["O", 0.3141, 0.158, 0.9636], ["O", 0.6055, 0.3588, 0.7185], ["O", 0.3291, 0.4887, 0.91], ["O", 0.1883, 0.8322, 0.6257], ["Ca", 0.7216, 0.0314, 0.8247], ["O", 0.9715, 0.378, 0.9092], ["Ti", 0.6539, 0.2123, 0.7715], ["Ti", 0.5153, 0.1868, 0.6484], ["Ca", 0.2467, 0.415, 0.8095], ["O", 0.9936, 0.9834, 0.6249], ["O", 0.5273, 0.2717, 0.7759], ["Ti", 0.6765, 0.0174, 0.9432], ["O", 0.6528, 0.3174, 0.6254], ["O", 0.9975, 0.9907, 0.9648], ["O", 0.3358, 0.672, 0.9651], ["O", 0.9979, 0.4969, 0.6269], ["O", 0.0659, 0.4367, 0.7863], ["O", 0.456, 0.4938, 0.8513], ["O", 0.9764, 0.5016, 0.8418], ["Ca", 0.1507, 0.1771, 0.9334], ["Ti", 0.1808, 0.68, 0.7143], ["O", 0.6444, 0.9032, 0.9133], ["Ti", 0.9886, 0.8225, 0.9493], ["Ti", 0.8543, 0.7584, 0.792], ["O", 0.4862, 0.008, 0.626], ["O", 0.9839, 0.0911, 0.8909]]}, "definitions": "The barrier for holes is the channel's valence edge less the insulator's, and that for electrons is the insulator's conduction edge less the channel's. By our own rule, the glass's valence edge passes over one filled level for every 20 anions, which in oxides usually puts it 0.2 to 0.7 eV under the highest, and with nitrogen can put it further. Its conduction edge passes over up to as many empty levels that are spread over fewer than ten atoms.", "run_times": ["r²SCAN and HSE06 on the channel's crystal (8 atoms): 8 s on 16 vCPUs (Intel Xeon).", "melt, quench and vibrations of the glass with PET-MAD, 6 runs (108 atoms): 1,785 to 2,761 s each on 4 vCPUs (AMD EPYC).", "r²SCAN relaxation of the glass in the DFT code, 6 runs (108 atoms): 298 to 961 s each on 16 vCPUs (Intel Xeon).", "levels of the glass in the DFT code, once with HSE06 and twice with dielectric-dependent PBE0, 6 runs (108 atoms): 415 to 753 s each on 16 vCPUs (Intel Xeon).", "melt and quench of the insulator on the channel with PET-MAD, 10 runs (280 atoms): 1,020 to 1,749 s each on 16 vCPUs (AMD EPYC, Intel Xeon).", "r²SCAN relaxation of the stack in the DFT code, 10 runs (376 atoms): 242 to 512 s each on 16 vCPUs (Intel Xeon)."]}